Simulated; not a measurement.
{"formula": "Pr2SiO4(CN2)", "space_group": "P-1", "property": "phonon spectrum", "method": {"name": "harmonic phonons by finite displacements in r²SCAN", "program": "Our DFT code for the forces and phonopy 4.13 for the interpolation, with our own scripts for the force constants and sums", "known_error": "In our tests of r²SCAN on insulators without moments, the highest optical frequency at Γ, without any longitudinal shift, was typically 1.3% from the measured one (91 crystals) and the entropy at 298 K 1.2% (62), with nine in ten within about 6 and 4%, but one soft polar mode was 30% too low."}, "notes": ["The force constants are from frozen waves at 8 distinct wavevectors, on a superlattice that is at least 12 Å across.", "The LO–TO splitting is from Born charges and ε∞ found by perturbation theory in our DFT code with r²SCAN.", "The optical frequencies at Γ are without the shift of the longitudinal modes.", "The sums over the modes are given whether or not the crystal survives to each temperature, and leave out anharmonicity and thermal expansion.", "The sums also lack the part of the 4f electrons that are held in the core.", "An instability between the calculated wavevectors could be missed, as could a weak one to a uniform strain.", "The Debye temperature is that of a Debye spectrum with the same mean frequency, and can lie far from the usual one, which rests on the sound waves.", "The dispersion's lines are in the reciprocal axes of the conventional cell, and run from Γ up to the wave that doubles the primitive cell. A point with * is interpolated, which is least sure for the lowest branches, and can make a real mode imaginary. At ζ = 0 the longitudinal modes have their shift for that direction.", "Wavevectors q are in the reciprocal axes of the conventional cell.", "Our tests of these vibrations against measurement had no crystal with a partly filled 4f shell in the core.", "The remaining notes are on the crystal's structure and ground state.", "Pr is calculated as trivalent, with its 4f electrons held in the core, so their moment and levels are left out. Its PAW file is pslibrary's, regenerated with an added f projector that was set by agreement with VASP.", "Pr's filled 4f level can really lie above the anions' bands, and narrow the gap greatly.", "The gap in r²SCAN is usually too narrow, unless a real 4f level lies inside it."], "structure": {"cell": {"a": 6.485, "b": 6.746, "c": 6.784, "alpha": 86.23, "beta": 72.9, "gamma": 74.18}, "sites": [["Pr", "2i", 0.0455, 0.1786, 0.2149], ["Pr", "2i", 0.4362, 0.2637, 0.6696], ["Si", "2i", 0.457, 0.7988, 0.8126], ["C", "2i", 0.0637, 0.6786, 0.3052], ["O", "2i", 0.2252, 0.9836, 0.8852], ["O", "2i", 0.3632, 0.1111, 0.372], ["O", "2i", 0.3866, 0.6333, 0.697], ["O", "2i", 0.4116, 0.2728, 0.0182], ["N", "2i", 0.0217, 0.4334, 0.76], ["N", "2i", 0.1407, 0.7979, 0.3735]], "relaxed_in": "r²SCAN", "starting_structure": "a calculated one from the Materials Project"}, "values": {"has_imaginary_modes": false, "highest_frequency_cm-1": 2130, "optical_frequencies_at_gamma_cm-1": [63, 92, 100, 106, 107, 115, 123, 134, 142, 150, 170, 171, 179, 181, 197, 202, 221, 230, 234, 245, 252, 259, 263, 271, 281, 283, 291, 293, 298, 352, 361, 380, 381, 452, 472, 482, 505, 509, 518, 564, 574, 656, 661, 684, 684, 839, 845, 864, 876, 878, 902, 1004, 1016, 1319, 1321, 2044, 2056], "highest_longitudinal_frequency_at_gamma_cm-1": 2130, "frequencies_at_zone_boundary_cm-1": {"q = (0, 0, 1/2)": [24, 63, 68, 74, 86, 112, 116, 119, 129, 131, 143, 151, 155, 167, 181, 189, 192, 198, 199, 221, 235, 236, 249, 256, 256, 264, 279, 282, 286, 299, 301, 304, 356, 365, 382, 387, 440, 472, 495, 503, 513, 531, 561, 567, 659, 662, 684, 685, 841, 847, 873, 879, 891, 899, 1008, 1052, 1319, 1321, 2050, 2063], "q = (0, 1/2, 0)": [44, 64, 68, 92, 100, 106, 119, 119, 127, 129, 141, 142, 148, 152, 179, 182, 194, 207, 214, 221, 232, 250, 252, 258, 267, 267, 272, 283, 287, 296, 298, 299, 335, 362, 379, 387, 443, 473, 498, 502, 511, 515, 560, 581, 656, 662, 685, 687, 842, 846, 869, 883, 905, 915, 1011, 1011, 1319, 1321, 2059, 2090], "q = (1/2, 0, 1/2)": [47, 72, 83, 98, 109, 116, 117, 129, 130, 134, 148, 161, 169, 175, 182, 184, 198, 208, 213, 213, 237, 240, 247, 253, 262, 264, 275, 282, 286, 302, 303, 327, 339, 361, 382, 386, 414, 437, 491, 495, 505, 526, 580, 593, 657, 662, 687, 687, 842, 846, 871, 879, 880, 907, 1008, 1047, 1319, 1321, 2068, 2092], "q = (1/2, 1/2, 0)": [62, 81, 88, 93, 98, 105, 122, 125, 133, 147, 148, 155, 162, 167, 180, 182, 193, 202, 221, 229, 234, 235, 246, 253, 256, 271, 274, 287, 301, 304, 309, 321, 340, 346, 370, 374, 422, 433, 498, 502, 509, 511, 574, 598, 657, 662, 687, 688, 841, 848, 870, 885, 888, 910, 1013, 1018, 1319, 1321, 2086, 2103], "q = (1/2, 0, 0)": [63, 74, 79, 85, 92, 95, 113, 122, 129, 131, 142, 145, 159, 162, 176, 191, 199, 206, 216, 218, 227, 242, 246, 259, 264, 267, 276, 282, 286, 298, 306, 316, 352, 358, 375, 384, 430, 441, 485, 506, 515, 516, 587, 593, 657, 662, 686, 690, 842, 846, 870, 871, 891, 907, 1005, 1037, 1319, 1321, 2071, 2077], "q = (1/2, 1/2, 1/2)": [69, 79, 89, 95, 113, 122, 124, 126, 132, 143, 156, 162, 164, 177, 183, 183, 197, 198, 211, 219, 232, 244, 247, 255, 268, 271, 284, 290, 300, 312, 321, 327, 339, 347, 354, 371, 411, 439, 485, 494, 503, 522, 579, 583, 656, 663, 687, 687, 842, 845, 869, 890, 892, 897, 1024, 1026, 1320, 1321, 2060, 2128], "q = (0, 1/2, 1/2)": [75, 80, 93, 101, 101, 103, 112, 121, 123, 129, 141, 147, 163, 174, 181, 190, 199, 209, 222, 228, 235, 238, 249, 254, 262, 269, 270, 285, 290, 293, 298, 304, 353, 356, 368, 383, 436, 472, 490, 490, 509, 536, 563, 565, 656, 663, 685, 686, 841, 846, 874, 876, 895, 912, 1021, 1029, 1320, 1320, 2041, 2097]}, "dispersion_cm-1": {"(ζ, 0, 0)": {"ζ = 0": [0, 0, 0, 63, 92, 101, 106, 107, 115, 123, 134, 142, 150, 170, 173, 179, 185, 197, 221, 230, 230, 244, 251, 255, 259, 263, 280, 283, 288, 291, 298, 328, 361, 366, 380, 382, 452, 472, 484, 505, 517, 518, 574, 580, 657, 661, 684, 690, 841, 845, 870, 878, 897, 902, 1004, 1035, 1319, 1321, 2056, 2064], "ζ = 1/4*": [37, 43, 74, 84, 93, 99, 103, 115, 118, 122, 139, 145, 150, 164, 174, 187, 191, 201, 217, 224, 231, 246, 250, 255, 260, 263, 278, 286, 288, 291, 303, 323, 359, 361, 376, 383, 442, 454, 484, 506, 515, 518, 582, 586, 657, 662, 685, 690, 842, 846, 870, 875, 893, 905, 1004, 1036, 1319, 1321, 2066, 2068], "ζ = 1/2": [63, 74, 79, 85, 92, 95, 113, 122, 129, 131, 142, 145, 159, 162, 176, 191, 199, 206, 216, 218, 227, 242, 246, 259, 264, 267, 276, 282, 286, 298, 306, 316, 352, 358, 375, 384, 430, 441, 485, 506, 515, 516, 587, 593, 657, 662, 686, 690, 842, 846, 870, 871, 891, 907, 1005, 1037, 1319, 1321, 2071, 2077]}, "(0, ζ, 0)": {"ζ = 0": [0, 0, 0, 63, 92, 101, 106, 107, 115, 123, 134, 142, 150, 170, 171, 179, 197, 198, 208, 221, 230, 244, 251, 254, 263, 264, 280, 283, 287, 291, 298, 324, 358, 361, 380, 390, 452, 472, 491, 505, 518, 519, 565, 574, 657, 661, 684, 687, 843, 845, 865, 878, 902, 921, 1004, 1017, 1319, 1321, 2056, 2080], "ζ = 1/4*": [25, 39, 76, 80, 86, 101, 109, 116, 121, 122, 134, 138, 158, 163, 174, 180, 195, 205, 210, 221, 230, 246, 254, 257, 263, 266, 275, 282, 288, 291, 298, 314, 345, 364, 381, 386, 446, 473, 493, 505, 514, 517, 562, 578, 656, 661, 685, 687, 842, 846, 867, 880, 903, 918, 1006, 1015, 1319, 1321, 2058, 2085], "ζ = 1/2": [44, 64, 68, 92, 100, 106, 119, 119, 127, 129, 141, 142, 148, 152, 179, 182, 194, 207, 214, 221, 232, 250, 252, 258, 267, 267, 272, 283, 287, 296, 298, 299, 335, 362, 379, 387, 443, 473, 498, 502, 511, 515, 560, 581, 656, 662, 685, 687, 842, 846, 869, 883, 905, 915, 1011, 1011, 1319, 1321, 2059, 2090]}, "(0, 0, ζ)": {"ζ = 0": [0, 0, 0, 63, 92, 106, 107, 115, 115, 124, 134, 143, 150, 170, 174, 179, 181, 197, 211, 221, 230, 239, 245, 251, 262, 263, 279, 283, 291, 293, 298, 341, 358, 361, 380, 387, 452, 473, 485, 505, 518, 527, 568, 574, 659, 661, 684, 684, 842, 845, 868, 878, 898, 902, 1004, 1044, 1319, 1321, 2055, 2056], "ζ = 1/4*": [21, 37, 59, 80, 89, 98, 112, 113, 127, 132, 138, 142, 152, 166, 180, 183, 185, 194, 207, 222, 232, 238, 246, 253, 260, 268, 274, 282, 287, 295, 300, 328, 355, 364, 381, 388, 446, 473, 488, 508, 513, 530, 565, 570, 659, 661, 684, 684, 841, 846, 870, 879, 895, 900, 1006, 1048, 1319, 1321, 2052, 2060], "ζ = 1/2": [24, 63, 68, 74, 86, 112, 116, 119, 129, 131, 143, 151, 155, 167, 181, 189, 192, 198, 199, 221, 235, 236, 249, 256, 256, 264, 279, 282, 286, 299, 301, 304, 356, 365, 382, 387, 440, 472, 495, 503, 513, 531, 561, 567, 659, 662, 684, 685, 841, 847, 873, 879, 891, 899, 1008, 1052, 1319, 1321, 2050, 2063]}}, "density_of_states": {"bin_width_cm-1": 200, "percent_of_modes": [29, 31, 13, 7, 10, 3, 3, 0, 0, 0, 3]}, "mean_frequency_cm-1": 473, "mean_frequency_by_element_cm-1": {"Pr": 138, "Si": 594, "C": 862, "O": 468, "N": 563}, "debye_temperature_of_the_mean_frequency_K": 907, "widest_gap_cm-1": 716, "branch_groups": [{"branches": 36, "range_cm-1": [0, 394], "kinetic_energy_percent": {"O": 34, "Pr": 33, "N": 22}}, {"branches": 6, "range_cm-1": [411, 538], "kinetic_energy_percent": {"O": 83, "Si": 15}}, {"branches": 2, "range_cm-1": [559, 598], "kinetic_energy_percent": {"O": 76, "Si": 22}}, {"branches": 2, "range_cm-1": [656, 663], "kinetic_energy_percent": {"C": 67, "N": 32}}, {"branches": 2, "range_cm-1": [684, 692], "kinetic_energy_percent": {"C": 63, "N": 37}}, {"branches": 2, "range_cm-1": [839, 850], "kinetic_energy_percent": {"O": 80, "Si": 19}}, {"branches": 4, "range_cm-1": [864, 931], "kinetic_energy_percent": {"O": 66, "Si": 33}}, {"branches": 2, "range_cm-1": [1004, 1064], "kinetic_energy_percent": {"O": 57, "Si": 42}}, {"branches": 2, "range_cm-1": [1317, 1324], "kinetic_energy_percent": {"N": 100}}, {"branches": 2, "range_cm-1": [2040, 2130], "kinetic_energy_percent": {"C": 71, "N": 29}}], "zero_point_energy_meV_per_atom": 88.0, "vibrational_free_energy_meV_per_atom": {"50 K": 88, "100 K": 86, "200 K": 77, "298 K": 61, "600 K": -21, "1000 K": -182}, "vibrational_entropy_J_per_K_mol_atoms": {"50 K": 1.4, "100 K": 5.0, "200 K": 12.6, "298 K": 18.9, "600 K": 32.6, "1000 K": 44.2}, "isochoric_heat_capacity_J_per_K_mol_atoms": {"50 K": 3.0, "100 K": 7.9, "200 K": 14.0, "298 K": 17.3, "600 K": 21.7, "1000 K": 23.5}, "isochoric_specific_heat_at_298_K_J_per_g_K": 0.417, "mean_on_site_force_constant_N_per_m": {"Pr": 199, "Si": 748, "C": 875, "O": 273, "N": 493}, "rms_displacement_along_one_axis_at_298_K_Å": {"Pr": 0.074, "Si": 0.068, "C": 0.096, "O": 0.088, "N": 0.114}, "rms_displacement_along_one_axis_at_0_K_Å": {"Pr": 0.033, "Si": 0.041, "C": 0.059, "O": 0.057, "N": 0.066}, "rms_displacement_by_axis_at_298_K_Å": {"Pr": {"a": 0.069, "b": 0.074, "c": 0.076}, "Si": {"a": 0.064, "b": 0.07, "c": 0.065}, "C": {"a": 0.075, "b": 0.085, "c": 0.118}, "O": {"a": 0.084, "b": 0.092, "c": 0.084}, "N": {"a": 0.082, "b": 0.097, "c": 0.145}}}, "ground_state": {"method": "r²SCAN", "program": "our DFT code", "energy_above_hull_meV_per_atom": 0, "magnetic_order_without_4f_moments": "none"}, "notes_on_the_results": {"notes": ["The zone's boundary is listed only where a wave doubles the cell. The softest mode there has 70% of its kinetic energy on Pr and 15% on N. N moves furthest."]}, "run_times": {"this_property": ["Our DFT code, r²SCAN single point, 61 runs (20 atoms, 48 k-points): 20 to 31 s each on 4 vCPUs (AMD EPYC), summing to 28 min.", "Our DFT code, r²SCAN single point, 210 runs (40 atoms, 24 k-points): 11 to 30 s each on 16 vCPUs, summing to 64 min.", "Our DFT code, r²SCAN DFPT permittivity and Born charges with their ground state (20 atoms, 36 k-points, 4×4×4 k-mesh for the field's response in a reduced basis): 1.8 min on 16 vCPUs (AMD EPYC).", "phonopy, phonon spectrum and thermal properties from given force constants (20 atoms): 8 s on 4 vCPUs (AMD EPYC).", "phonopy, phonon density of states from given force constants (20 atoms): 4 s on 4 vCPUs (AMD EPYC).", "phonopy, phonon dispersion from given force constants (20 atoms): 1 s on 4 vCPUs (AMD EPYC).", "Together these used 19 vCPU-hours."]}}